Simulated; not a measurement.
{"formula": "C12H17FN2O3", "space_group": "P-1", "property": "relaxed structure and formation energy", "method": {"name": "r²SCAN+rVV10", "program": "dft", "known_error": "On molecular and organic crystals with hydrogen in our tests, none with a Hubbard U, it put 14 formation energies 0.1 eV per atom below their measured enthalpies, and made volumes 5% too small, on average. Its competing phases and elements may have used any of our builds. Put on one zero, their energies agreed within 0.13 meV per atom in nine of ten, but about one magnetic run in fifty ended in another state."}, "notes": ["The hull is built from a list of measured and predicted phases of these elements, in the same method. Most of those were relaxed by a learned potential and then loosely by DFT, which in a few left the potential's cell as it was.", "The formation energy leaves out zero-point energy, which matters with so much hydrogen, and in our tests those of compounds rich in N–H bonds lay 0.06 to 0.19 eV per atom below their measured enthalpies.", "The cohesive energy is relative to free atoms, and not to free molecules.", "An organic compound can lie far above the hull and still keep, since its bonds change only over high barriers.", "The groups are judged by their atoms' distances, and leave out bonds to metals.", "A label such as C1 counts that element's sites, in the structure's order.", "The formation energy is relative to graphite, H₂ molecules, O₂ molecules, N₂ molecules and F₂ molecules.", "Our list of phases has no other structure of this formula, so none was compared.", "In a crystal of molecules, the gap in r²SCAN+rVV10 was typically 35 to 45% narrower than by G₀W₀ in our tests."], "structure": {"cell": {"a": 5.299, "b": 9.473, "c": 12.088, "alpha": 81.04, "beta": 85.97, "gamma": 80.74}, "sites": [["C", "2i", 0.0273, 0.2887, 0.0375], ["C", "2i", 0.1307, 0.7643, 0.0436], ["C", "2i", 0.1993, 0.1662, 0.1052], ["C", "2i", 0.2533, 0.1852, 0.6143], ["C", "2i", 0.3029, 0.6429, 0.1125], ["C", "2i", 0.3379, 0.8293, 0.4912], ["C", "2i", 0.3435, 0.384, 0.4655], ["C", "2i", 0.3756, 0.2181, 0.1794], ["C", "2i", 0.3955, 0.0272, 0.3475], ["C", "2i", 0.41, 0.701, 0.5528], ["C", "2i", 0.4703, 0.699, 0.1877], ["C", "2i", 0.4595, 0.9088, 0.7537], ["H", "2i", 0.0032, 0.8255, 0.1007], ["H", "2i", 0.0199, 0.3772, 0.5684], ["H", "2i", 0.0825, 0.0927, 0.1565], ["H", "2i", 0.0998, 0.65, 0.905], ["H", "2i", 0.1444, 0.3655, 0.9906], ["H", "2i", 0.1527, 0.893, 0.5034], ["H", "2i", 0.1844, 0.5703, 0.1637], ["H", "2i", 0.2477, 0.8414, 0.9967], ["H", "2i", 0.2633, 0.2863, 0.236], ["H", "2i", 0.3173, 0.101, 0.0474], ["H", "2i", 0.2876, 0.8781, 0.7244], ["H", "2i", 0.3495, 0.7577, 0.2478], ["H", "2i", 0.3851, 0.9928, 0.8051], ["H", "2i", 0.423, 0.5773, 0.0559], ["H", "2i", 0.4113, 0.2272, 0.8617], ["H", "2i", 0.403, 0.3888, 0.7652], ["H", "2i", 0.5008, 0.2852, 0.1274], ["O", "2i", 0.0983, 0.1365, 0.682], ["O", "2i", 0.1936, 0.0866, 0.3832], ["O", "2i", 0.2703, 0.5034, 0.4124], ["N", "2i", 0.1966, 0.3191, 0.5506], ["N", "2i", 0.4987, 0.8885, 0.4076], ["F", "2i", 0.2532, 0.6439, 0.6325]], "relaxed_in": "r²SCAN+rVV10", "before_relaxation": {"source": "a measured one from the Crystallography Open Database", "space_group": "P-1", "cell": {"a": 5.45, "b": 9.741, "c": 12.307, "alpha": 80.27, "beta": 85.97, "gamma": 79.13}, "sites": [["C", "2i", 0.0148, 0.2843, 0.0403], ["C", "2i", 0.134, 0.7648, 0.0411], ["C", "2i", 0.1859, 0.1638, 0.1086], ["C", "2i", 0.2619, 0.1856, 0.613], ["C", "2i", 0.3045, 0.6462, 0.1101], ["C", "2i", 0.3404, 0.8268, 0.4914], ["C", "2i", 0.3418, 0.3831, 0.468], ["C", "2i", 0.3553, 0.2118, 0.1817], ["C", "2i", 0.3881, 0.024, 0.3491], ["C", "2i", 0.4169, 0.7018, 0.5502], ["C", "2i", 0.46, 0.6987, 0.1864], ["C", "2i", 0.4766, 0.9127, 0.7518], ["H", "2i", 0.0157, 0.8171, 0.091], ["H", "2i", 0.0553, 0.3673, 0.5669], ["H", "2i", 0.0816, 0.1025, 0.1557], ["H", "2i", 0.1031, 0.6639, 0.9093], ["H", "2i", 0.1173, 0.3513, 0.9991], ["H", "2i", 0.178, 0.8775, 0.506], ["H", "2i", 0.2018, 0.582, 0.1548], ["H", "2i", 0.2364, 0.8316, 0.9996], ["H", "2i", 0.2514, 0.2691, 0.233], ["H", "2i", 0.2909, 0.1058, 0.0581], ["H", "2i", 0.3292, 0.8801, 0.7294], ["H", "2i", 0.349, 0.7528, 0.2365], ["H", "2i", 0.4162, 0.9862, 0.7988], ["H", "2i", 0.418, 0.5909, 0.0604], ["H", "2i", 0.4331, 0.2404, 0.8573], ["H", "2i", 0.4355, 0.3824, 0.7705], ["H", "2i", 0.4609, 0.2729, 0.1351], ["O", "2i", 0.1133, 0.1368, 0.6786], ["O", "2i", 0.1924, 0.0826, 0.3861], ["O", "2i", 0.2653, 0.5013, 0.4167], ["N", "2i", 0.2022, 0.318, 0.5511], ["N", "2i", 0.4938, 0.8861, 0.408], ["F", "2i", 0.2673, 0.6446, 0.6303]]}}, "values": {"formation_energy_eV_per_atom": -0.343, "energy_above_hull_meV_per_atom": 176, "cohesive_energy_eV_per_atom": 4.66, "band_gap_eV": 3.17, "gap_is_direct": true, "least_direct_gap_eV": 3.17, "density_g_per_cm3": 1.44, "volume_Å3_per_atom": 8.44, "magnetic_order": "none", "covalent_groups_of_non_metals_per_formula_unit": {"C12H17FN2O3": 1}, "dimensions_of_bonding": 0, "is_polar": false, "nearest_neighbours_Å": {"H–N": 1.03, "C–H": 1.08, "C–O": 1.21, "C–F": 1.33, "C–N": 1.37}, "neighbours": {"C1, C2, C3, C5, C8 and C12": "2 H at 1.09 to 1.10 Å (104 to 107° apart) and 2 C at 1.50 to 1.52 Å (C–C–C 111 to 113°)", "C4": "1 O at 1.21 Å and 2 N at 1.38 and 1.41 Å", "C6": "1 H at 1.08 Å, 1 C at 1.34 Å and 1 N at 1.39 Å (C–C–N 121°)", "C7 and C9": "1 O at 1.21 to 1.23 Å, 1 N at 1.37 to 1.44 Å and 1 C at 1.44 to 1.50 Å", "C10": "1 F at 1.33 Å and 2 C at 1.34 and 1.44 Å", "C11": "3 H at 1.09 Å and 1 C at 1.52 Å", "H1, H3, H4, H5, H6, H7, H8, H9, H10, H11, H12, H13, H14, H15, H16 and H17": "1 C at 1.08 to 1.10 Å", "H2": "1 N at 1.03 Å, facing 1 O at 1.78 Å (N–H···O 173°)", "O1, O2 and O3": "1 C at 1.21 to 1.23 Å", "N1": "1 H at 1.03 Å and 2 C at 1.37 and 1.38 Å (C–N–C 128°)", "N2": "3 C (1 at 1.39, 1 at 1.41 and 1 at 1.44 Å)", "F": "1 C at 1.33 Å"}, "lowest_mixture_of_other_formulas": [{"formula": "C", "share_of_atoms": 0.314}, {"formula": "NH3·H2O", "space_group": "Pbca", "share_of_atoms": 0.2, "formation_energy_eV_per_atom": -0.675}, {"formula": "H2O", "space_group": "R-3", "share_of_atoms": 0.171, "formation_energy_eV_per_atom": -1.067, "structure_is_from": "the Materials Project"}, {"formula": "NH4F", "space_group": "P-43m", "share_of_atoms": 0.171, "formation_energy_eV_per_atom": -0.962, "structure_is_from": "our own calculations"}, {"formula": "CH4", "space_group": "I-43m", "share_of_atoms": 0.143, "formation_energy_eV_per_atom": -0.258, "structure_is_from": "the Materials Project"}], "energy_above_that_mixture_meV_per_atom": 176}, "measured": ["Measured at 173 K: a = 5.450 Å, b = 9.741 Å, c = 12.307 Å, α = 80.27°, β = 85.97° and γ = 79.13° (Lehmler and Parkin, Acta Crystallographica C, 2000; COD 2011537). The relaxed volume is 6.5% smaller. In the measured cell, the relaxed fractional coordinates put every atom but H within 0.14 Å of its measured place, and every H within 0.28 Å. A measured place of H is often rough, above all where it was found with X-rays, which hardly see H and put it too near the atom that it is bonded to."], "notes_on_the_results": {"notes": ["DFT reaches this structure both by itself and after a learned potential has taken the relaxation's first steps. No distortion of lower symmetry was looked for, except any that an order of spins or orbitals brings, so the crystal may be unstable against one.", "Its volume ends 6% smaller than in the measured structure from which it began. The calculation leaves out thermal and zero-point expansion.", "The strongest bonds, judged by their lengths, form separate C₁₂H₁₇O₃N₂F groups, and the shortest contact between those is H–O at 1.78 Å. Between atoms other than H it is O–N at 2.81 Å.", "The NH₄F in the mixture lies 11 meV per atom below a measured form, which is in space group P6_3mc (COD 2107259).", "No moments survive from a start with parallel spins.", "The band gap is direct, at the zone-boundary point k = (0, 0, 0.5). The valence bands are as high at Γ, to within 0.01 eV. Here k is in the reciprocal axes of the conventional cell."]}, "run_times": {"relaxation_and_ground_state": ["The learned potential PET-MAD, first guess at the structure, which DFT may not use (70 atoms): 42 s on 4 vCPUs (Intel Xeon).", "r²SCAN+rVV10 single point, 2 runs (70 atoms, 16 k-points, spin-polarised): 13 s each on 16 vCPUs (AMD EPYC).", "r²SCAN+rVV10 relaxation, 5 runs (70 atoms): from 9 s (16 k-points, 2 steps) to 33 s (80 k-points, 2 steps) on 16 vCPUs, summing to 1.9 min.", "r²SCAN+rVV10 single point with band energies, 2 runs (70 atoms, 16 k-points): 10 s (bands at 30 k-points) and 33 s (bands at 80 k-points) on 16 vCPUs (AMD EPYC).", "Together these used 51 vCPU-minutes."]}}